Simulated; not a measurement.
{"formula": "In2CrZr2S6", "space_group": "C2/m", "property": "band gap", "method": {"name": "HSE06, without phonons or spin–orbit coupling", "program": "dft", "known_error": "In our tests on 44 magnetic insulators of 3d metals, HSE06 missed the measured gap, mostly an edge of absorption, by 0.7 eV on average, and was usually too wide."}, "notes": ["Whether the gap is direct is judged in the zone of the magnetic cell, which is twice as large as the crystal's primitive cell and folds its bands.", "HSE06 can open a false gap in a magnetic chalcogenide, pnictide or intermetallic compound of V, Cr, Fe, Co or Ni that is really a metal, or make a real gap far too wide: in one of our tests three times the measured one.", "HSE06 with spin–orbit coupling isn't set up here for magnets.", "Spin–orbit coupling, which is left out, may change this gap.", "The remaining notes are on the crystal's structure and ground state.", "r²SCAN can choose the wrong magnetic order, or give one to a crystal that really has none."], "caution": "The crystal's structure or ground state is in some doubt; see the notes after the results.", "values": {"band_gap_eV": 0.83, "gap_type": "indirect", "least_direct_gap_eV": 1.02, "band_gap_with_spin_orbit_eV": null}, "structure": {"cell": {"a": 6.346, "b": 11.029, "c": 7.746, "beta": 105.43}, "sites": [["In", "4g", 0, 0.1656, 0], ["Cr", "2c", 0, 0, 0.5], ["Zr", "4h", 0, 0.33, 0.5], ["S", "4i", 0.26, 0, 0.3156], ["S", "8j", 0.2359, 0.1672, 0.6986]], "relaxed_in": "r²SCAN", "starting_structure": "a calculated one from the Alexandria database"}, "ground_state": {"method": "r²SCAN", "program": "dft", "energy_above_hull_meV_per_atom": 51, "band_gap_eV": 0.1, "magnetic_order": "antiferromagnetic"}, "notes_on_the_results": {"notes": ["The remaining notes are on the crystal's structure and ground state.", "Calculated moments can open a gap as narrow as this crystal's in one that is really a metal, as r²SCAN's do in TaSe₂, though a real gap may also be wider."]}, "run_times": {"this_property": ["HSE06 single point with band energies (22 atoms, 18 k-points, bands at 9 k-points, spin-polarised): 1.7 min on 16 vCPUs (AMD EPYC).", "PBEsol+U single point, 2 runs (22 atoms, 9 k-points, spin-polarised): 11 to 19 s each on 4 vCPUs (AMD EPYC).", "PBEsol+U search for the lowest filling of the orbitals (22 atoms, 9 k-points, spin-polarised, light settings): 69 s on 4 vCPUs (AMD EPYC).", "HSE06 single point with band energies (22 atoms, 18 k-points, bands at 9 k-points, spin-polarised): 8.2 min on 32 vCPUs (AMD EPYC).", "Together these used 4.9 vCPU-hours."]}}